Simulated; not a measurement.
{"material": "amorphous Ta₀.₆Hf₀.₄O₂.₃ on monolayer MoS₂", "family": "amorphous insulators on monolayer channels", "design": {"channel": "MoS2", "host": "Ta", "guest": "Hf", "share": 0.4, "nitrogen": 0}, "what": "one cell of amorphous Ta₀.₆Hf₀.₄O₂.₃", "formula": "Hf12Ta18O69", "method": "Quenched from the melt with the learned potential PET-MAD, which also gave the vibrations, and relaxed with its cell in r²SCAN (our DFT code). The gap with vibrations is from one snapshot, so its difference from the gap at rest is noisy. A gap is at Γ. It passes over one filled level for every 20 anions, and up to as many empty ones that are spread over fewer than ten atoms. The optical permittivity is from r²SCAN in VASP.", "check_against_measurements": {"summary": "This method failed its check, against 20 barriers for holes by photoemission on MoS₂ and WS₂ of one or more layers. A change of insulator was 1.31 eV off (root mean square), where 0.5 was allowed and predicting no change gives 1.28. The values were 1.0 eV off, and the worst, one each of TiO₂ and ZnO, 2.5 eV. Three changes of channel on silica were 0.95 eV off, against 0.57. Six conduction edges by internal photoemission were from 0.4 eV too low to 1.4 eV too high. These figures are from before hydrogen was tethered to the anions in the melt. The channel's gap, which the barrier for electrons subtracts, is unchecked, as are the density, the permittivity and the bonds.", "properties": {}}, "caveats": ["By our own rule, a cell is partly crystallised if its cations' strongest Bragg peak is over half a perfect crystal's. Glassy ones have 0.15 to 0.4 of it, and some lie between.", "The hybrid's gaps of these glasses can miss those of real films by about 2 eV either way. Silica's is 9.9 eV against a measured 8.9 (Afanas'ev and Stesmans, 2000)."], "quench_ps": 13.8, "partly_crystallised": false, "density_g_cm3": 7.697, "optical_permittivity_zz": 4.103, "gap_ev": {"r2scan": 4.119, "hse06": 5.195, "dielectric_dependent_pbe0": 5.906, "dielectric_dependent_pbe0_with_vibrations": 5.426}, "cations": {"Hf": {"anions_around": 5.917, "median_bond_angstrom": 2.072}, "Ta": {"anions_around": 5.833, "median_bond_angstrom": 1.986}}, "largest_force_left_ev_angstrom": 0.058, "structure_from_learned_potential": {"lattice_angstrom": [[11.186, 0.0, 0.0], [0.0, 11.186, 0.0], [0.0, 0.0, 11.186]], "sites_fractional": [["O", 0.295, 0.2861, 0.8573], ["Hf", 0.9422, 0.8332, 0.4873], ["Ta", 0.4016, 0.2602, 0.236], ["Hf", 0.9475, 0.2071, 0.9935], ["O", 0.3225, 0.0757, 0.5971], ["O", 0.577, 0.0483, 0.4419], ["O", 0.8873, 0.1766, 0.5509], ["Hf", 0.05, 0.1204, 0.5179], ["Hf", 0.0057, 0.5146, 0.523], ["O", 0.1827, 0.4632, 0.4871], ["O", 0.6476, 0.9315, 0.2446], ["O", 0.3722, 0.4439, 0.2386], ["Ta", 0.2116, 0.3768, 0.9881], ["Ta", 0.1255, 0.9723, 0.9583], ["O", 0.8745, 0.6348, 0.2371], ["O", 0.5637, 0.2064, 0.8627], ["O", 0.9795, 0.3236, 0.1422], ["O", 0.5238, 0.8564, 0.0438], ["Ta", 0.9659, 0.4985, 0.1603], ["O", 0.2185, 0.2945, 0.3214], ["Ta", 0.6795, 0.908, 0.0876], ["Hf", 0.1739, 0.7108, 0.9965], ["O", 0.4481, 0.2678, 0.3951], ["O", 0.9257, 0.6596, 0.4789], ["O", 0.7408, 0.6368, 0.8432], ["O", 0.7458, 0.7387, 0.0754], ["O", 0.3502, 0.4791, 0.7309], ["O", 0.6134, 0.4236, 0.9592], ["O", 0.5954, 0.4336, 0.7155], ["Ta", 0.6938, 0.5812, 0.9896], ["O", 0.9764, 0.0595, 0.8887], ["O", 0.1438, 0.0391, 0.3912], ["Ta", 0.6894, 0.7381, 0.7021], ["O", 0.0125, 0.6451, 0.0692], ["O", 0.0721, 0.3131, 0.9241], ["O", 0.6611, 0.0563, 0.9946], ["O", 0.6146, 0.835, 0.5779], ["Ta", 0.4414, 0.8016, 0.9037], ["O", 0.2722, 0.8832, 0.976], ["O", 0.0482, 0.8456, 0.8686], ["O", 0.6453, 0.2599, 0.5599], ["O", 0.6075, 0.5574, 0.1682], ["Ta", 0.6261, 0.0407, 0.8136], ["O", 0.2728, 0.6332, 0.3448], ["O", 0.4267, 0.8422, 0.4099], ["O", 0.1748, 0.5445, 0.9018], ["Hf", 0.9053, 0.9371, 0.7694], ["O", 0.2644, 0.2677, 0.1028], ["O", 0.7501, 0.179, 0.3725], ["Hf", 0.4696, 0.1645, 0.5362], ["O", 0.5245, 0.6475, 0.9709], ["O", 0.8026, 0.1872, 0.1279], ["Ta", 0.7381, 0.1039, 0.5403], ["O", 0.0846, 0.8469, 0.0979], ["O", 0.8296, 0.4968, 0.0486], ["O", 0.0841, 0.5736, 0.672], ["O", 0.1502, 0.4762, 0.1366], ["O", 0.7012, 0.6066, 0.6074], ["O", 0.338, 0.1044, 0.2418], ["Ta", 0.2092, 0.4645, 0.3235], ["O", 0.1293, 0.8091, 0.4701], ["O", 0.2923, 0.7217, 0.8403], ["O", 0.7249, 0.8897, 0.8363], ["O", 0.5291, 0.7444, 0.7725], ["O", 0.6701, 0.7337, 0.3653], ["Ta", 0.2377, 0.5922, 0.7379], ["Ta", 0.6911, 0.4286, 0.5782], ["Ta", 0.9276, 0.7901, 0.1529], ["O", 0.541, 0.2596, 0.1467], ["O", 0.481, 0.9568, 0.8382], ["Hf", 0.4357, 0.5543, 0.1047], ["O", 0.9989, 0.1989, 0.3438], ["O", 0.0018, 0.971, 0.6116], ["Hf", 0.7128, 0.5758, 0.3068], ["O", 0.5808, 0.0712, 0.6542], ["Hf", 0.6644, 0.2497, 0.0095], ["O", 0.7839, 0.0667, 0.7183], ["Hf", 0.4712, 0.3704, 0.8227], ["O", 0.0362, 0.4944, 0.3272], ["O", 0.3814, 0.4444, 0.9789], ["Ta", 0.2644, 0.1734, 0.7236], ["O", 0.4154, 0.2605, 0.6795], ["O", 0.133, 0.2257, 0.6373], ["O", 0.6332, 0.4727, 0.4284], ["O", 0.2099, 0.0599, 0.8356], ["O", 0.9412, 0.8488, 0.3057], ["O", 0.8097, 0.2627, 0.9088], ["Ta", 0.283, 0.756, 0.4543], ["O", 0.8515, 0.7995, 0.6603], ["O", 0.3137, 0.6778, 0.0944], ["O", 0.8606, 0.4214, 0.5691], ["Ta", 0.5968, 0.8782, 0.4162], ["Ta", 0.8542, 0.2538, 0.2744], ["Hf", 0.1612, 0.137, 0.2483], ["O", 0.8231, 0.42, 0.2792], ["O", 0.3053, 0.6867, 0.6008], ["O", 0.8556, 0.9281, 0.0859], ["O", 0.0872, 0.0877, 0.087], ["O", 0.787, 0.9507, 0.4738]]}, "structure_after_r2scan": {"lattice_angstrom": [[11.027, 0.085, 0.102], [0.085, 11.353, 0.01], [0.102, 0.01, 11.207]], "sites_fractional": [["O", 0.2947, 0.2888, 0.8586], ["Hf", 0.9461, 0.8338, 0.4867], ["Ta", 0.4013, 0.2614, 0.2368], ["Hf", 0.9504, 0.2085, 0.9927], ["O", 0.3153, 0.0827, 0.5958], ["O", 0.5744, 0.0468, 0.4442], ["O", 0.8868, 0.1732, 0.5528], ["Hf", 0.0532, 0.1208, 0.5206], ["Hf", 0.0068, 0.5147, 0.5267], ["O", 0.1872, 0.4634, 0.4888], ["O", 0.6459, 0.9291, 0.244], ["O", 0.3728, 0.4428, 0.2363], ["Ta", 0.2103, 0.3806, 0.9885], ["Ta", 0.1229, 0.972, 0.9586], ["O", 0.8723, 0.6316, 0.2406], ["O", 0.5629, 0.2054, 0.8633], ["O", 0.9819, 0.3231, 0.1445], ["O", 0.5233, 0.8542, 0.0412], ["Ta", 0.9656, 0.4977, 0.1633], ["O", 0.2179, 0.2966, 0.3205], ["Ta", 0.6788, 0.9067, 0.0866], ["Hf", 0.1697, 0.7121, 0.9899], ["O", 0.448, 0.2684, 0.3951], ["O", 0.9354, 0.6622, 0.4831], ["O", 0.745, 0.6378, 0.8454], ["O", 0.747, 0.7381, 0.0767], ["O", 0.3535, 0.4784, 0.7301], ["O", 0.6173, 0.4228, 0.9597], ["O", 0.5993, 0.4309, 0.718], ["Ta", 0.694, 0.5782, 0.9891], ["O", 0.9749, 0.0588, 0.8895], ["O", 0.1437, 0.0425, 0.3871], ["Ta", 0.6931, 0.7353, 0.7022], ["O", 0.0127, 0.6449, 0.0727], ["O", 0.0714, 0.317, 0.9238], ["O", 0.6591, 0.055, 0.9939], ["O", 0.6176, 0.8336, 0.5799], ["Ta", 0.4391, 0.802, 0.9045], ["O", 0.2729, 0.8821, 0.9701], ["O", 0.0493, 0.8468, 0.8657], ["O", 0.6453, 0.2609, 0.5566], ["O", 0.6044, 0.5602, 0.1685], ["Ta", 0.6251, 0.039, 0.8144], ["O", 0.2745, 0.6314, 0.3411], ["O", 0.4304, 0.84, 0.4108], ["O", 0.1745, 0.5449, 0.9016], ["Hf", 0.9066, 0.9358, 0.7693], ["O", 0.2639, 0.2712, 0.1016], ["O", 0.7515, 0.1765, 0.3728], ["Hf", 0.4665, 0.1655, 0.5359], ["O", 0.5247, 0.6459, 0.9708], ["O", 0.8045, 0.1881, 0.1259], ["Ta", 0.7365, 0.1032, 0.541], ["O", 0.0813, 0.8464, 0.0932], ["O", 0.8335, 0.497, 0.0498], ["O", 0.0828, 0.5706, 0.6759], ["O", 0.1499, 0.4768, 0.1374], ["O", 0.7039, 0.6041, 0.6106], ["O", 0.3389, 0.1084, 0.2387], ["Ta", 0.21, 0.4651, 0.325], ["O", 0.1341, 0.8145, 0.4657], ["O", 0.2917, 0.7201, 0.8355], ["O", 0.7264, 0.8902, 0.8385], ["O", 0.5316, 0.7434, 0.7742], ["O", 0.672, 0.7332, 0.3666], ["Ta", 0.2392, 0.5915, 0.7358], ["Ta", 0.6897, 0.4268, 0.5763], ["Ta", 0.9236, 0.7858, 0.1536], ["O", 0.5441, 0.263, 0.1472], ["O", 0.4797, 0.9545, 0.8377], ["Hf", 0.4316, 0.5555, 0.1036], ["O", 0.9978, 0.2042, 0.3467], ["O", 0.0047, 0.9711, 0.6102], ["Hf", 0.7072, 0.575, 0.3076], ["O", 0.5795, 0.0748, 0.6554], ["Hf", 0.6651, 0.2472, 0.0072], ["O", 0.7831, 0.0638, 0.7181], ["Hf", 0.4713, 0.3681, 0.8234], ["O", 0.0346, 0.4914, 0.3313], ["O", 0.382, 0.4456, 0.9782], ["Ta", 0.2602, 0.1779, 0.7271], ["O", 0.4139, 0.2608, 0.68], ["O", 0.1253, 0.2283, 0.6437], ["O", 0.6252, 0.478, 0.4328], ["O", 0.2108, 0.0639, 0.8396], ["O", 0.9384, 0.8434, 0.3055], ["O", 0.8123, 0.2614, 0.9062], ["Ta", 0.287, 0.7527, 0.4506], ["O", 0.8552, 0.8006, 0.6605], ["O", 0.3095, 0.6793, 0.0883], ["O", 0.8609, 0.419, 0.5642], ["Ta", 0.6013, 0.8784, 0.4195], ["Ta", 0.8527, 0.2548, 0.2733], ["Hf", 0.1591, 0.1424, 0.2464], ["O", 0.818, 0.4191, 0.2802], ["O", 0.3049, 0.6828, 0.5966], ["O", 0.8553, 0.9248, 0.0848], ["O", 0.0874, 0.0873, 0.0868], ["O", 0.7864, 0.9507, 0.4736]]}, "run_times": ["r²SCAN and HSE06 on the channel in our DFT code, 2 runs (3 to 12 atoms): 8 to 30 s each on 16 vCPUs (AMD EPYC, Intel Xeon).", "melt, quench and vibrations of the glass with PET-MAD, 6 runs (99 atoms): 2,014 to 2,420 s each on 4 vCPUs (AMD EPYC).", "r²SCAN relaxation of the glass in our DFT code, 6 runs (99 atoms): 110 to 450 s each on 16 vCPUs (AMD EPYC, Intel Xeon).", "levels of the glass in our DFT code, once with HSE06 and twice with dielectric-dependent PBE0, 6 runs (99 atoms): 310 to 580 s each on 16 vCPUs (AMD EPYC, Intel Xeon).", "melt and quench of the film with PET-MAD, 16 runs (121 atoms): 1,759 to 2,041 s each on 4 vCPUs (AMD EPYC).", "relaxation of the sheet on the film with PET-MAD and D3, 16 runs (157 atoms): 407 to 778 s each on 4 vCPUs (AMD EPYC, Intel Xeon).", "r²SCAN+rVV10 relaxation of the stack in our DFT code, 16 runs (157 atoms): 81 to 252 s each on 16 vCPUs (AMD EPYC, Intel Xeon)."]}